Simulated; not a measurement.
{"formula": "Rb2GeOSe2", "space_group": "C2/m", "property": "relaxed structure and formation energy", "method": {"name": "r²SCAN+rVV10", "program": "dft"}, "notes": ["A learned potential took the relaxation's first steps, and DFT finished it. No distortion of lower symmetry was looked for, except any that an order of spins or orbitals brings, so the crystal may be unstable against one.", "The hull is built from a list of measured and predicted phases of these elements, in the same method. Most of those were relaxed by a learned potential and then loosely by DFT, which in a few left the potential's cell as it was.", "A label such as Rb1 counts that element's sites, in the structure's order.", "Our list of phases has no other structure of this formula, so none was compared.", "The gap in r²SCAN+rVV10 is typically 20 to 30% too narrow, by our tests."], "caution": "Some of these results are doubtful; see the notes after them.", "values": {"formation_energy_eV_per_atom": -1.338, "energy_above_hull_meV_per_atom": 34, "cohesive_energy_eV_per_atom": 3.67, "band_gap_eV": 2.69, "gap_is_direct": false, "least_direct_gap_eV": 2.79, "density_g_per_cm3": 3.87, "volume_Å3_per_atom": 29.87, "magnetic_order": "none", "dimensions_of_bonding": 3, "is_polar": false, "nearest_neighbours_Å": {"Ge–O": 1.85, "Ge–Se": 2.28, "Rb–O": 3.29, "Rb–Se": 3.35}, "neighbours": {"Rb1": "2 O at 3.29 Å and 5 Se at 3.41 to 3.54 Å [distorted RbO₂Se₅ pentagonal bipyramid]", "Rb2": "5 Se (1 at 3.35, 3 at 3.43 and 1 at 3.47 Å) [RbSe₅ square pyramid]", "Ge": "2 O at 1.85 Å (88° apart) and 2 Se at 2.28 and 2.29 Å [GeO₂Se₂ tetrahedron, angles 88 to 118°]", "O": "2 Ge at 1.85 Å (92° apart) and 2 Rb at 3.29 Å", "Se1": "1 Ge at 2.29 Å and 5 Rb at 3.41 to 3.54 Å", "Se2": "1 Ge at 2.28 Å and 5 Rb at 3.35 to 3.48 Å"}, "shortest_distances_of_other_pairs_Å": {"Ge–Ge": 2.66, "Rb–Ge": 3.85}, "lowest_mixture_of_other_formulas": [{"formula": "Rb4GeSe4", "space_group": "P-43n", "share_of_atoms": 0.5, "formation_energy_eV_per_atom": -1.191, "structure_is_by_analogy": true}, {"formula": "Rb2Ge4O9", "space_group": "P-3c1", "share_of_atoms": 0.278, "formation_energy_eV_per_atom": -1.973, "structure_is_from": "the Materials Project"}, {"formula": "Rb2GeSe3", "space_group": "C2/m", "share_of_atoms": 0.222, "formation_energy_eV_per_atom": -1.026, "structure_is_from": "the Materials Project"}], "energy_above_that_mixture_meV_per_atom": 34}, "structure": {"cell": {"a": 14.153, "b": 6.786, "c": 9.858, "beta": 130.78}, "sites": [["Rb", "4i", 0.0677, 0, 0.309], ["Rb", "4i", 0.2962, 0, 0.187], ["Ge", "4i", 0.3923, 0, 0.8322], ["O", "4g", 0, 0.3112, 0], ["Se", "4i", 0.2031, 0, 0.7631], ["Se", "4i", 0.3924, 0, 0.6006]], "relaxed_in": "r²SCAN+rVV10", "before_relaxation": {"source": "a calculated one, made by putting other elements into a structure from the Materials Project or the Crystallography Open Database and relaxing it with the learned potential PET-OMat", "space_group": "C2/m", "cell": {"a": 14.495, "b": 6.98, "c": 10.168, "beta": 129.68}, "sites": [["Rb", "4i", 0.0762, 0, 0.3348], ["Rb", "4i", 0.3028, 0, 0.1913], ["Ge", "4i", 0.3956, 0, 0.839], ["O", "4g", 0, 0.3143, 0], ["Se", "4i", 0.2101, 0, 0.7756], ["Se", "4i", 0.3931, 0, 0.6081]]}}, "notes_on_the_results": {"notes": ["In a separate calculation of its elastic constants at 0 K, a strain lowered the structure's energy, so it came out mechanically unstable. These values are for it undistorted.", "Through its 2 O and 2 Se, Ge shares an edge with 1 Ge. That count leaves out Rb.", "The formation energy is relative to bcc Rb, diamond Ge, O₂ molecules and trigonal Se.", "The relaxed crystal is itself among the listed phases, one from OQMD.", "No moments survive from a start with parallel spins.", "The band gap is indirect, from the zone-boundary point k = (1, 0, −0.5) to Γ. The least direct gap lies at Γ. Here k is in the reciprocal axes of the conventional cell."], "on_the_method": {"known_error": "On compounds with a large volume per atom in our tests, it missed measured formation enthalpies by 0.06 eV per atom and volumes by 1.7% on average. Its competing phases and elements may have used any of our builds. Put on one zero, their energies agreed within 0.13 meV per atom in nine of ten, but about one magnetic run in fifty ended in another state."}}, "run_times": {"relaxation_and_ground_state": ["The learned potential PET-MAD, first guess at the structure, which DFT may not use (12 atoms): 13 s on 4 vCPUs (AMD EPYC).", "r²SCAN+rVV10 single point (12 atoms, 36 k-points, spin-polarised): 39 s on 4 vCPUs (Intel Xeon).", "r²SCAN+rVV10 single point (12 atoms, 120 k-points): 6 s on 16 vCPUs (AMD EPYC).", "r²SCAN+rVV10 relaxation (12 atoms, 36 k-points, 6 steps): 8 s on 16 vCPUs (AMD EPYC).", "r²SCAN+rVV10 single point with band energies (12 atoms, 36 k-points, bands at 67 k-points): 13 s on 16 vCPUs (Intel Xeon).", "r²SCAN+rVV10 single point with band energies (12 atoms, 36 k-points, bands at 21 k-points): 23 s on 4 vCPUs (Intel Xeon).", "Together these used 12 vCPU-minutes."]}}